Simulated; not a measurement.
{"series": "B adatoms on metals' bcc (110) faces", "what_changes": "the substrate's metal", "about": "These values are gathered from the members' own records, and the series may have further members that aren't given here. A pair of members is compared in the methods that have both. The methods disagree on it if two put it in opposite orders, each by more than any stated margin, and it's otherwise too close to tell if one is within that margin. Signs are counted likewise. A percentage is null where the mean size is within the margin. Agreement between methods doesn't show that they're right.", "quantities": [{"quantity": "adsorption energy, in eV", "methods_and_checks": ["Plane-wave PAW in the DFT code. Sites and paths were searched on a learned potential that was corrected to each member's first method, and were converged in every semilocal one, while any hybrid's values are single points. An adsorption energy is from the clean slab and the free atom, and is negative where the atom binds. Against 26 measured adsorption energies of metal atoms, nearly all on metals, r²SCAN+rVV10's median error is 26% (0.53 eV; always guessing the measured median gives 15%), and it binds too strongly in 21. That misses our mark of 10%."], "members": [{"member": "V(110)", "note": "Its own record lists a doubt, and the adatom is only metastable on the surface. A rearranged structure has an adsorption energy of -6.69 eV in PBEsol.", "PBEsol": -6.373, "r²SCAN+rVV10": -5.939, "RPBE": -5.656}, {"member": "Fe(110)", "RPBE": -5.838, "r²SCAN+rVV10": -6.145}, {"member": "Nb(110)", "note": "Its own record lists a doubt, and the adatom is only metastable on the surface. A rearranged structure has an adsorption energy of -6.43 eV in r²SCAN+rVV10.", "r²SCAN+rVV10": -6.201, "PBEsol": -6.4, "RPBE": -5.728}, {"member": "Mo(110)", "r²SCAN+rVV10": -6.334, "PBEsol": -6.585, "RPBE": -5.814}, {"member": "Ta(110)", "r²SCAN+rVV10": -6.666, "PBEsol": -6.852, "RPBE": -6.166}, {"member": "W(110)", "r²SCAN+rVV10": -6.626, "PBEsol": -6.846, "RPBE": -6.089}], "agreement": {"margin": 0.02, "all methods": {"on_each_member's_sign": {"agree": 6, "disagree": 0}, "on_each_pair's_order": {"agree": 12, "disagree": 2, "too_close_to_tell": 1}}, "RPBE against r²SCAN+rVV10": {"on_each_member's_sign": {"agree": 6, "disagree": 0}, "on_each_pair's_order": {"agree": 13, "disagree": 2}, "mean_difference": 0.437, "mean_absolute_difference_as_percent_of_the_mean_size": 6.9, "mean_absolute_difference_in_changes_between_members_as_percent_of_their_mean_size": 37.2}, "PBEsol against r²SCAN+rVV10": {"on_each_member's_sign": {"agree": 5, "disagree": 0}, "on_each_pair's_order": {"agree": 9, "disagree": 0, "too_close_to_tell": 1}, "mean_difference": -0.258, "mean_absolute_difference_as_percent_of_the_mean_size": 4.1, "mean_absolute_difference_in_changes_between_members_as_percent_of_their_mean_size": 29.2}}}, {"quantity": "barrier for hopping, in the easiest direction, in eV", "methods_and_checks": ["Plane-wave PAW in the DFT code. Sites and paths were searched on a learned potential that was corrected to each member's first method, and were converged in every semilocal one, while any hybrid's values are single points. A barrier for hopping is the highest saddle on the lowest route that was found from the adatom's lowest site to a copy of it, less that site's energy. On flat faces, mostly of metals, r²SCAN+rVV10's barriers have a median error of 26% against 87 measurements, which misses our mark of 20%."], "members": [{"member": "Fe(110)", "RPBE": 0.714, "r²SCAN+rVV10": 0.648}, {"member": "Mo(110)", "r²SCAN+rVV10": 1.029, "PBEsol": 1.02, "RPBE": 0.961}, {"member": "Ta(110)", "r²SCAN+rVV10": 1.075, "PBEsol": 1.065, "RPBE": 1.071}, {"member": "W(110)", "r²SCAN+rVV10": 1.192, "PBEsol": 1.189, "RPBE": 1.122}], "agreement": {"margin": 0.02, "r²SCAN+rVV10 against RPBE": {"on_each_member's_sign": {"agree": 4, "disagree": 0}, "on_each_pair's_order": {"agree": 6, "disagree": 0}, "mean_difference": 0.019, "mean_absolute_difference_as_percent_of_the_mean_size": 5.4, "mean_absolute_difference_in_changes_between_members_as_percent_of_their_mean_size": 35.4}, "PBEsol against RPBE": {"on_each_member's_sign": {"agree": 3, "disagree": 0}, "on_each_pair's_order": {"agree": 3, "disagree": 0}, "mean_difference": 0.04, "mean_absolute_difference_as_percent_of_the_mean_size": 4.2, "mean_absolute_difference_in_changes_between_members_as_percent_of_their_mean_size": 45.3}}}]}